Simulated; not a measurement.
{"formula": "ScMo4", "space_group": "I4/m", "property": "electric field gradients and quadrupole couplings", "method": {"name": "r²SCAN", "program": "dft", "known_error": "In our tests on 74 crystals, 83 quadrupole couplings of various elements lay typically 10% from the measured ones, and within 25% four times in five, though small ones can be far off."}, "notes": ["The gradients are for atoms at rest. Vzz is the tensor's principal value of largest size. A coupling is the size of eQVzz/h, for the isotope's tabulated quadrupole moment Q (Stone, IAEA, INDC(NDS)-0833, 2021)."], "caution": "Some of these results are doubtful; see the notes after them.", "values": {"sites": {"Sc": {"Vzz_1e21_V_per_m2": 1.11, "asymmetry": 0.0, "Vzz_axis": "along c (towards a neighbouring Sc)", "isotope": "45Sc", "quadrupole_coupling_size_MHz": 5.89, "highest_NQR_line_MHz": 1.26}, "Mo": {"Vzz_1e21_V_per_m2": 4.62, "asymmetry": 0.71, "isotope": "95Mo", "quadrupole_coupling_size_MHz": 2.46, "highest_NQR_line_MHz": 0.681}}}, "structure": {"cell": {"a": 7.187, "c": 3.181}, "sites": [["Sc", "2a", 0, 0, 0], ["Mo", "8h", 0.1884, 0.3933, 0]], "relaxed_in": "r²SCAN", "starting_structure": "a calculated one from the Alexandria database"}, "ground_state": {"method": "r²SCAN", "program": "dft", "energy_above_hull_meV_per_atom": 54, "magnetic_order": "none"}, "notes_on_the_results": {"notes": ["At Mo, a coarser mesh of k-points may change the gradient by up to a quarter, or by 0.04 × 10²¹ V/m² where it is small."]}, "run_times": {"this_property": ["r²SCAN single point with electric field gradients (5 atoms, 5,184 k-points): 10 s on 16 vCPUs (AMD EPYC).", "r²SCAN single point with electric field gradients (5 atoms, 2,187 k-points): 17 s on 4 vCPUs (AMD EPYC).", "Together these used 3.8 vCPU-minutes."]}}